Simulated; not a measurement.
{"formula": "Hf2TeS6", "space_group": "C2/m", "property": "self-trapping of a carrier as a small polaron", "of": {"carrier": "electron"}, "method": {"name": "r²SCAN+rVV10 supercell at one k-point, searched from several distortions in PBEsol, with the carrier's self-interaction avoided by taking its energy from an orbital of the distorted, neutral cell and its forces from a run with a twentieth of it", "program": "VASP 6.6.1, with our DFT code for the permittivities", "known_error": "In 34 cases in oxides and halides, of which only three were free holes, it agreed with measurement on whether a carrier traps itself."}, "notes": ["A starting distortion around a single atom was calculated for Hf, and for no other element.", "Only a few of the crystal's bonds and sites were distorted, so a trap elsewhere isn't ruled out.", "The values leave out spin–orbit coupling.", "The remaining notes are on the crystal's structure and ground state.", "The gap in r²SCAN+rVV10 is typically 20 to 30% too narrow, by our tests."], "structure": {"cell": {"a": 16.123, "b": 3.676, "c": 7.354, "beta": 102.36}, "sites": [["Hf", "4i", 0.3307, 0, 0.6625], ["Te", "2a", 0, 0, 0], ["S", "4i", 0.1673, 0, 0.0951], ["S", "4i", 0.1698, 0, 0.5785], ["S", "4i", 0.4932, 0, 0.7389]], "relaxed_in": "r²SCAN+rVV10", "starting_structure": "a calculated one from the Alexandria database"}, "values": {"trapping_energy_eV": 0.0}, "ground_state": {"method": "r²SCAN+rVV10", "program": "our DFT code", "energy_above_hull_meV_per_atom": 71, "magnetic_order": "none"}, "notes_on_the_results": {"notes": ["The supercell has 54 atoms, and its images lie 11.0 Å apart. In that cell, at one mean-value k-point, away from Γ, VASP relaxed two starting distortions with PBEsol, in which none bound the electron, and then the likeliest of them with r²SCAN+rVV10. In r²SCAN+rVV10, at that k-point, the undistorted cell's lowest empty orbital is 77% on Hf, 15% on S and 7% on Te, counting only what lies within spheres about the atoms, which would miss much of it if it is s-like.", "No self-trapped electron was found. From the likeliest starting structure it spread too far to count as localised in both functionals, even when the forces that it exerts on the atoms were artificially increased. So the trapping energy is given as 0. A large polaron, wider than the cell, isn't ruled out."]}, "run_times": {"this_property": ["Our DFT code, r²SCAN single point, 2 runs (9 atoms): 9 s (36 k-points) and 13 s (200 k-points) on 4 vCPUs (AMD EPYC).", "Our DFT code, r²SCAN single point with band energies, 3 runs (9 atoms, 36 k-points): from 11 s (bands at 25 k-points) to 22 s (bands at 110 k-points) on 4 vCPUs (AMD EPYC), summing to 48 s.", "Our DFT code, r²SCAN DFPT Γ-point phonons, permittivity and Born charges with their ground state (9 atoms, 80 k-points, further k-points of its own for the field's response): 38 s on 16 vCPUs (AMD EPYC).", "Our DFT code, r²SCAN DFPT Γ-point phonons with their ground state (9 atoms, 288 k-points): 74 s on 16 vCPUs (Intel Xeon).", "pydefect, finite-size charge corrections: 4 s on 4 vCPUs (AMD EPYC)."]}}